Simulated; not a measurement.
{"property": "capture of carriers at a defect's level", "host": "diamond", "formula": "C", "space_group": "Fd-3m", "defect": "Ge on a site of C next to O on a site of C", "symbol": "Ge_C–O_C", "level": "(+2/+1)", "series": ["Capture at the levels of Ge_C–O_C in diamond", "Capture at the (+2/+1) level of Ge_C in diamond, alone and with a neighbouring defect", "Capture at the (+2/+1) level of O_C in diamond, alone and with a neighbouring defect"], "method": "Every value is calculated by DFT, and not measured, in our plane-wave PAW DFT code. Each is under its method's name: the screened hybrid HSE06; DD-r²SCAN, which is r²SCAN with a share of 1/ε∞ = 0.173 of unscreened exact exchange; the middle-range hybrid HISS; or plain r²SCAN, whose gap is too narrow. The cell has 216 sites, on r²SCAN's lattice, with a shifted 2×2×2 k-mesh and smooth cutoffs centred on 510 eV (HSE06 and HISS) and 540 eV (DD-r²SCAN and r²SCAN). Each charge's start came from a search of many sites, shapes and spins in r²SCAN and HSE06, on an earlier build, or from further HSE06 relaxations that bettered it. HSE06 relaxed those starts. To find two states that a downhill path joins, one charge's structure is then given the other charge and relaxed. Each method relaxed both states at those spins, and followed each along the line through the minima, with closed shells kept unpolarised. Lower electronic states were searched for at both minima's structures, and not at the other points. The points take a looser SCF tolerance than the default, which moved a test's energy by under 0.2 meV. Where the carrier leaves its orbital on the defect, the difference of the two curves is extended as a straight line. Levels have Kumagai and Oba's correction (Phys. Rev. B 89, 195205), and count from that method's own band edges. Cross-sections follow Alkauskas, Yan and Van de Walle (Phys. Rev. B 90, 075202), on each method's anharmonic curves. All take HSE06's electron–phonon coupling with the bands within 26 meV of the edge, uncorrected for the cell's charge, and a point charge's Sommerfeld factor at HSE06's harmonic mean mass. That analysis is by our own code. There is no spin–orbit coupling, dispersion term, vibrational entropy or narrowing of the gap by vibrations.", "lab_check": {"result": "This kind missed most of the marks that were set before it was compared with measurements. Only its levels passed. The figures are HSE06's, mostly for Si, Ge and GaN, and no gate oxide or silicon nitride was checked.", "levels": "Passed in HSE06 and DD-r²SCAN, and missed in the other two. 55 of 57 were found, and missed by 0.13 eV on average (10% of the gap), and by up to 0.67. DD-r²SCAN's missed by 0.13, HISS's by 0.18 and r²SCAN's by 0.28. Differences within a host missed by 0.14 eV, which is 90% of their mean size, though those over 0.2 eV had the right sign in 93% of pairs. The only three in oxides (Ga₂O₃ and ZnO) were all about 0.4 eV too shallow (34 to 71% of their depth). HSE06's gaps of GaN and AlN are 8% too narrow, and the other hybrids' 5 to 16% too wide. Oxides' gaps may be further off.", "relaxation_energies": "Missed. 20 were too large by 0.17 eV on average (53% of the measured mean), as an offset and not a factor, and the other hybrids' were larger still. In GaN about 0.07 eV of that comes from how the measured ones are defined. Changes within a host were good to 28%, and those over 0.1 eV had the right sign in 96% of pairs. Ten phonon energies were 37% too low, largely as they leave out the ions beyond the cell.", "light": "Missed. All 16 energies were too low, by 0.45 eV on average (17%; DD-r²SCAN's missed by 12% and HISS's by 11%) and by up to 1.3 in ZnO, though changes over 0.2 eV within a host all had the right sign. Ten widths in GaN were within 11% on average, but their order was unreliable.", "cross_sections": "Missed badly. 30 of 44 got a value. The 16 that release under three times their relaxation energy were off by a median factor of 10, and by up to 10⁵. The other 14 were off by a median factor of about 6,000, and by up to 10¹⁰ or more, nearly all too low, as were all 7 at attractive centres.", "barriers": "Missed. The cross-sections' own had a value for only 11, which missed by 0.02 eV on average, or as much as their size. Of the 16 classical barriers on the curves, 8 were under 0.1 eV, and the rest were 0.12 to 2.3 eV. So a high barrier or a small cross-section here doesn't show that the real capture is slow."}, "known_error": "A random sample, of 69 levels of 25 defects, was repeated in HSE06 in a cell about twice as large, at one k-point. In gaps over 2 eV the levels moved by 0.3% of the gap on average, the relaxation energies by 1.5% of their mean and the barriers by 5% of theirs. In narrower gaps those were 1.3%, 7% and 27%, the last mostly in a few cases. Cross-sections typically moved under twofold, but at worst by over 10⁵ (in Ge). By the later, fuller set of those repeats, about one in nine distances between the minima, and one in seven Huang–Rhys factors, moved by 10% or more. Searching 26 crossings in all coordinates changed their barriers by about 20% of their mean, and lowered 5 by over 0.1 eV. In a small cell, VASP's HSE06 repeated 172 sums of the two relaxation energies to 0.3% of their mean in the wider gaps, and to 0.5% in the narrower. In one more it ended in another electronic state, and was 55% higher. A barrier that rests on an extended curve is rough. Searching 61 defects again, with three times the random moves, found a lower state at 7 of their 183 stable charges (4%).", "definitions": "Q is the mass-weighted distance along the straight line from the higher charge's minimum (x = 0) to the lower's (x = 1). A charge's relaxation energy is its energy at the other's structure above its own minimum. Its phonon energy is from the cell's curvature along Q about that minimum, and its Huang–Rhys factor counts the phonons in its relaxation. A barrier on the curves is the least classical energy at which the two states meet, with the carrier at its band's edge. Tunnelling or a crossing off the line can make a real activation energy far lower, and a repulsive centre's field adds to it. Marcus's is (released − λ)²/4λ, for the mean relaxation energy λ, where the two are within twofold. A capture is inverted if it releases more than the final charge's relaxation energy. Light's energies are vertical ones, between the level and that band's edge. They're given where they lie in the gap and both charges keep the carrier on the defect, and don't show that it glows. A width is at half height, for a Gaussian. It takes one vibration along the line for all those in the cell, and so is narrower than they would give wherever soft and stiff ones both take part. A cross-section is for direct capture by many phonons alone, into one final structure, and is the coefficient over √(3kT/m), with the density-of-states mass. It leaves out capture through excited or hydrogen-like states, other vibrations, Auger capture and light, so a real one can be far larger. The carrier is taken to be in its band, though many oxides trap holes by themselves. A host's atom between the sites, with an empty site beside it, has sometimes just swung aside by about 1 Å, with its bonds whole. A small v is a vacancy.", "notes_with_values_in_HSE06_unless_they_name_another_method": ["Some of these results are doubtful; see the notes after them."], "band_gap_eV": {"HSE06": 5.3, "DD-r²SCAN": 5.59, "HISS": 6.02, "r²SCAN": 4.36}, "level_above_valence_band_eV": {"HSE06": 0.25, "DD-r²SCAN": 0.25, "HISS": 0.41, "r²SCAN": -0.21}, "distance_between_the_minima_u½Å": {"HSE06": 1.66, "DD-r²SCAN": 1.63, "HISS": 1.7, "r²SCAN": 1.57}, "longest_move_of_an_atom_Å": {"HSE06": 0.31, "DD-r²SCAN": 0.31, "HISS": 0.32, "r²SCAN": 0.3}, "states": [{"charge": 2, "net_spin_μB": 0, "structure_in_HSE06": "One O lies on a 4-fold site of C, with 3 C at 1.62 Å and 1 Ge at 1.82 Å. One Ge lies on a 4-fold site of C, with 3 C at 1.76 Å and 1 O at 1.82 Å. Those two atoms are 1.82 Å apart.", "relaxation_energy_eV": {"HSE06": 0.47, "DD-r²SCAN": 0.47, "HISS": 0.53, "r²SCAN": 0.38}, "phonon_energy_meV": {"HSE06": 46, "DD-r²SCAN": 45, "HISS": 50, "r²SCAN": 41}, "Huang_Rhys_factor": {"HSE06": 10.0, "DD-r²SCAN": 10.0, "HISS": 11.0, "r²SCAN": 9.3}}, {"charge": 1, "net_spin_μB": 1, "structure_in_HSE06": "One O lies 0.37 Å from a 4-fold site of C, with 2 C at 1.47 Å and 1 Ge at 1.77 Å. One Ge lies on a 4-fold site of C, with 3 C at 1.76 to 1.78 Å and 1 O at 1.77 Å. Those two atoms are 1.77 Å apart.", "relaxation_energy_eV": {"HSE06": 1.13, "DD-r²SCAN": 1.18, "HISS": 1.57, "r²SCAN": 0.87}, "phonon_energy_meV": {"HSE06": 74, "DD-r²SCAN": 76, "HISS": 78, "r²SCAN": 73}, "Huang_Rhys_factor": {"HSE06": 15.0, "DD-r²SCAN": 16.0, "HISS": 20.0, "r²SCAN": 12.0}}], "electron_capture": {"reaction": "Ge_C–O_C(+2) + e⁻ → Ge_C–O_C(+1)", "centre": "attractive", "energy_released_eV": {"HSE06": 5.05, "DD-r²SCAN": 5.34, "HISS": 5.61, "r²SCAN": 4.57}, "barrier_on_the_curves_eV": {"HSE06": "not found, as the level stops moving", "DD-r²SCAN": "not found, as the level stops moving", "HISS": "not found, as the level stops moving", "r²SCAN": "not found, as the level stops moving"}, "emitted_light_eV": {"HSE06": 3.92, "DD-r²SCAN": 4.16, "HISS": 4.04, "r²SCAN": 3.69}, "no_cross_section": "The curves give none."}, "hole_capture": {"reaction": "Ge_C–O_C(+1) + h⁺ → Ge_C–O_C(+2)", "centre": "repulsive", "energy_released_eV": {"HSE06": 0.25, "DD-r²SCAN": 0.25, "HISS": 0.41, "r²SCAN": -0.21}, "barrier_on_the_curves_eV": {"HSE06": 0.06, "DD-r²SCAN": 0.06, "HISS": 0.02}, "absorbed_light_that_frees_the_carrier_eV": {"HSE06": 1.37, "DD-r²SCAN": 1.43, "HISS": 1.98, "r²SCAN": 0.67}, "doubts_on_the_cross_section": "In HSE06 and DD-r²SCAN the curves cross close to the minimum at which the coupling was taken, where a coupling that is linear in the move vanishes, so the cross-section may be off tenfold or more, mostly by being too small.", "direct_multiphonon_cross_section_at_300_K_cm²": {"HSE06": 1.2e-18, "DD-r²SCAN": 1.2e-18, "r²SCAN": 2.8e-22}, "its_range_among_the_hybrids_in_decades": 0.0, "in_HSE06": {"coupling_eV_per_u½Å": 0.19, "coupling_taken_at": "Ge_C–O_C(+1)", "Sommerfeld_factor_at_300_K": 0.00097, "coefficient_at_300_K_cm³_per_s": 1.9e-11, "cross_section_cm²": {"150 K": 1.2e-19, "450 K": 4.1e-18}, "its_activation_energy_near_300_K_eV": 0.08}}, "agreement_between_methods": {"the_level_lies": {"in the gap's lower half": "HSE06, DD-r²SCAN and HISS", "outside the gap": "r²SCAN"}, "the_electron's_capture_is": {"inverted": "HSE06, DD-r²SCAN, HISS and r²SCAN"}, "the_hole's_capture_is": {"not inverted": "HSE06, DD-r²SCAN, HISS and r²SCAN"}, "range_of_λ_among_the_hybrids_as_percent_of_its_mean": 29}, "atoms_in_HSE06": {"orbital_that_takes_the_carrier": "By Löwdin's projections at x = 0.5 and one k-point, which can make like atoms differ, it has 54% on C1 (mostly p) and 13% on O1 (mostly s), and 5% on the half of the atoms that is furthest from the defect.", "bonds_and_near_distances_that_change_most_Å_from_+2_to_+1": ["C1–O1 1.623 → 2.089", "C3–O1 1.623 → 1.466", "C2–O1 1.623 → 1.466", "O1–Ge1 1.825 → 1.768", "C1–C8 1.531 → 1.483", "C1–C7 1.531 → 1.483"], "columns": "atom | place at x = 0, in Å from the defect's middle | move to x = 1, in Å | moments at x = 0 and 1, in μB", "nearest_atoms": ["O1 | -0.53 0.53 -0.53 | 0.13 0.24 0.13 | 0.00 0.09", "Ge1 | 0.53 -0.53 0.53 | -0.05 0.03 -0.05 | 0.00 0.02", "C1 | -1.38 -0.55 -1.38 | -0.06 -0.14 -0.06 | 0.00 0.51", "C2 | 0.55 1.38 -1.38 | -0.02 0.04 0.07 | 0.00 0.01", "C3 | -1.38 1.38 0.55 | 0.07 0.04 -0.02 | 0.00 0.01", "C4 | 1.50 -1.50 -0.56 | -0.01 0.00 0.00 | 0.00 0.00", "C5 | -0.56 -1.50 1.50 | 0.00 0.00 -0.01 | 0.00 0.00", "C6 | 1.50 0.56 1.50 | -0.01 -0.02 -0.01 | 0.00 0.00", "C7 | -0.39 -1.39 -2.20 | -0.02 -0.04 -0.02 | 0.00 0.04", "C8 | -2.20 -1.39 -0.39 | -0.02 -0.04 -0.02 | 0.00 0.04"]}, "curves_in_HSE06": {"columns": "x | Q in u½Å | the cell's energy in eV above its own minimum, of Ge_C–O_C(+2) | of Ge_C–O_C(+1). Brackets mark a point that the curve leaves out, as one charge's electrons are changing their state there or before it, and a dash one that wasn't obtained.", "points": ["-1.01 | -1.67 | 2.690 | (3.266)", "-0.84 | -1.39 | 1.469 | (2.169)", "-0.63 | -1.04 | 0.621 | (1.472)", "-0.53 | -0.88 | 0.390 | (1.309)", "0.00 | 0.00 | 0.000 | (1.125)", "0.25 | 0.41 | 0.034 | 0.874", "0.50 | 0.83 | 0.119 | 0.437", "0.75 | 1.24 | 0.254 | 0.112", "1.00 | 1.66 | 0.466 | 0.000", "1.28 | 2.12 | 0.830 | 0.139", "1.58 | 2.62 | 1.416 | 0.593", "1.90 | 3.15 | 2.278 | 1.391", "2.24 | 3.71 | 3.499 | 2.588"]}, "host_crystal": {"primitive_cell_Å": ["0.0000 1.7799 -1.7799", "-1.7799 -1.7799 0.0000", "0.0000 1.7799 1.7799"], "supercell_matrix": [[-3, 0, 3], [-3, 0, -3], [-3, -6, -3]], "nearest_image_Å": 10.7, "means_over_directions_in_r²SCAN": {"optical_permittivity": 5.78, "static_permittivity": 5.78}, "masses_of_one_band_and_valley_in_HSE06": {"electron": {"density_of_states": 0.48, "harmonic_mean": 0.37}, "hole": {"density_of_states": 0.61, "harmonic_mean": 0.33}}}, "notes_on_the_results": {"notes_with_values_in_HSE06_unless_they_name_another_method": ["In HSE06, DD-r²SCAN, HISS and r²SCAN the level stops moving along the line before it reaches the conduction band. An excited state, which an extended curve may follow, or other motions could still take it there, so this doesn't show that electrons are captured slowly.", "In HSE06, DD-r²SCAN, HISS and r²SCAN the carrier changes its orbital on the defect between the minima. The curves keep to one orbital, so barriers beyond that change are less sure.", "In r²SCAN the level lies outside the gap, so one of the two charges would give up its carrier to a band."]}, "run_times": ["HSE06 relaxation and search for lower electronic states in our DFT code, 3 runs (216 atoms): 30 to 44 s each on one H100.", "HSE06 in our DFT code: both charges' relaxations, the points of both curves, and the searches for lower electronic states (216 atoms): 254 s on one H100.", "HSE06 relaxation of the perfect supercell, and band edges in the primitive cell, in our DFT code (216 atoms): 13 s on one H100.", "HSE06 electron–phonon couplings with the band edges in our DFT code (216 atoms): 161 s on one H100.", "DD-r²SCAN in our DFT code: both charges' relaxations, the points of both curves, and the searches for lower electronic states (216 atoms): 310 s on one H100.", "DD-r²SCAN relaxation of the perfect supercell, and band edges in the primitive cell, in our DFT code (216 atoms): 15 s on one H100.", "HISS in our DFT code: both charges' relaxations, the points of both curves, and the searches for lower electronic states (216 atoms): 309 s on one H100.", "HISS relaxation of the perfect supercell, and band edges in the primitive cell, in our DFT code (216 atoms): 24 s on one H100.", "r²SCAN in our DFT code: both charges' relaxations, the points of both curves, and the searches for lower electronic states (216 atoms): 1,267 s on 32 vCPUs (Intel Xeon 6975P-C).", "r²SCAN relaxation of the perfect supercell, and band edges in the primitive cell, in our DFT code (216 atoms): 38 s on 32 vCPUs (Intel Xeon)."]}